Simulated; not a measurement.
{"step": "Al(C2H5)I* → Al(C2H5)* + I*", "face": "D0₂₃-ZrAl₃(110)", "about": "Part of a network of reactions for the thermal atomic layer deposition of ZrAl3 on itself. The slab was cut from the crystal at rev-vdW-DF2's lattice (a = 4.007, c = 17.296 Å), and is 8.6 Å thick, with its lowest 57% of atoms held and Al outermost. In rev-vdW-DF2 it had the lowest surface energy of 26 endings of 5 low-index faces that aren't polar, each in its smallest cell, at chemical potentials midway between those of the film's equilibria with its two neighbouring solids. In rev-vdW-DF2's tests of this slab with Cl, CO and an adatom, a finer k-mesh than the energies' moved an energy of adsorption by up to 0.03 eV (1.9%), a wider cell (where the site was the same) by 0.01 eV (0.7%), and more held layers by 0.05 eV (3.6%), where the percentages are of those energies' mean size. The film is taken to be this form of the crystal, though it may grow in another, or be amorphous.", "method": "Plane-wave PAW DFT in our DFT code. rev-vdW-DF2 made the structures and vibrations, from starts that learned potentials proposed, and r²SCAN+rVV10, optB88-vdW and RPBE are single points on those structures. optB88-vdW is close kin to rev-vdW-DF2, so their agreement shows little, and RPBE has no dispersion, so it binds large fragments too weakly. A star marks what is adsorbed. Each fragment is alone in its cell on a clean face, where a film that grows is crowded and rough. Energies are electronic, with no zero-point energy unless they say so. The slab is Al66Zr18, with its lowest 48 atoms held, in a cell of 1.47 nm² by 27.5 Å, with a dipole correction. Its k-mesh is 2×2 shifted for structures and 3×3 shifted for energies, which are extrapolated from a Gaussian smearing of 0.2 eV. Each energy had a search for lower electronic states. rev-vdW-DF2's also tested for a magnet, and the other methods have spin only where it found one. Wavenumbers are with the slab held still, so by the reduced mass the stretch of a bond to one of its atoms is too low, by up to about half where that atom is much the lighter. Reactants and products are each at their lowest found, and apart, from runs that aren't among those timed here. Atoms count as bonded within 1.22 times the sum of their covalent radii plus 0.1 Å, and hollows of different stacking aren't told apart.", "search": "The learned potential PET-MAD began 18 scans and 40 guesses with the bonds half made, and refined the lowest, which it also tried at 24 other places. Another learned potential climbed from 32 copies of the lowest tops. DFT tried 3 of the lowest paths, and a lower one may exist. Moves between sites and conformers are taken to be faster than the step. One calculator jumped between all these structures, which is the likely cause of any warning on its trajectory's energy.", "known_errors": ["Against 15 barriers of small molecules on Ru, Rh, Ir and NiAl, derived from measurements (three are those of functionals that match molecular beams, one of them RPBE), the mean absolute error was 0.41 eV (46% of the mean size) in rev-vdW-DF2, 0.50 (55%) in r²SCAN+rVV10, 0.35 (39%) in optB88-vdW and 0.16 (18%) in RPBE. On average rev-vdW-DF2 put the 7 from the gas 0.56 eV (77%) too low, the 5 splittings on the surface 0.29 eV (31%) too low and the 3 recombinations 0.28 eV (22%) too high. In rev-vdW-DF2, 29 differences between them of over 0.2 eV (0.87 on average) were 58% off, and 86% had the right sign. So rev-vdW-DF2 missed our pass mark (0.2 eV and 25%, with differences under 50% off and 85% right in sign). RPBE met it. Trends between faces are barely tested. No measured case had a halogen, a precursor or a large ligand, or was on Mo or a silicide.", "In all 26 whole reactions that were checked against tabulated enthalpies (of metal halides, carbonyls and RuO₄), all four methods put the way from the gaseous precursor to the film too far uphill, by a mean 1.6 to 1.9 eV a molecule (47% to 57% of the mean size). Their spread doesn't show this error, and how it's shared among the steps is unknown.", "A random 162 steps were searched again on PET-MAD alone, about three times as hard and from another seed. In rev-vdW-DF2 its top was over 0.1 eV lower (about 14% of a typical barrier) in 24, and that much higher in 11. Only 10 of the lower ones were converged saddles that lead to the products, and those were at most 0.5 eV lower.", "As a test of the program alone, VASP made r²SCAN+rVV10 single points on the same structures for 1099 steps of smaller fragments without spin. Its barriers differed from our DFT code's by a mean 0.004 eV (0.6% of their mean size), and by at most 0.03."], "outcome": "In DFT a rough band between a minimum of the reactants and one of the products showed no saddle above both, so the top is the highest minimum on it.", "top_above_the_reactants_eV": {"rev-vdW-DF2": 0.0, "r²SCAN+rVV10": 0.0, "optB88-vdW": 0.0, "RPBE": -0.01, "range": "0.01 eV, of values near zero (0.00 eV without RPBE)"}, "reaction_energy_eV": {"rev-vdW-DF2": -0.13, "r²SCAN+rVV10": -0.21, "optB88-vdW": -0.11, "RPBE": -0.22, "range": "0.11 eV, 66% of their mean size (0.10 eV without RPBE)", "signs": "agree"}, "rates": {"about": "By transition-state theory, at kT/h over the highest in free energy of the top and the two sides, with no tunnelling, diffusion or count of equivalent paths. Where two fragments meet, a constant is per site, and is to be multiplied by both coverages. The adsorbate's atoms vibrate harmonically on a rigid slab, with imaginary modes and those under 50 cm⁻¹ raised to that, which understates the entropy of what is loosely bound.", "°C": [200, 300, 400], "forward": "In every method its free energy only falls, so it's at the theory's ceiling of kT/h, about 1e13 per s.", "backward": {"rev-vdW-DF2_zero_point_change_to_the_top_eV": 0.0, "rev-vdW-DF2_prefactor_over_the_top_at_300_°C_per_s": "1.4e+13", "log10_rate_constant_per_s": {"rev-vdW-DF2": [11.6, 11.9, 12.2], "r²SCAN+rVV10": [10.8, 11.3, 11.6], "optB88-vdW": [11.8, 12.1, 12.3], "RPBE": [10.6, 11.1, 11.5], "range": [1.2, 1.0, 0.8], "range_without_RPBE": [1.0, 0.8, 0.7]}}}, "in_rev-vdW-DF2": {"apart": {"Al(C2H5)I*": "Al to 4 Al and 1 Zr; I to 1 Al", "Al(C2H5)*": "Al to 5 Al", "I*": "I to 2 Al"}, "along_the_path": {"before": {"eV_against_the_top_on_the_structures_mesh": 0.0, "parting_Al1–I9_Å": 2.91, "bonded": "Al to 4 Al and 1 Zr; I to 1 Al"}, "top": {"eV_against_the_top_on_the_structures_mesh": 0.0, "parting_Al1–I9_Å": 2.91, "bonded": "Al to 4 Al and 1 Zr; I to 1 Al"}, "after": {"eV_against_the_top_on_the_structures_mesh": -0.12, "parting_Al1–I9_Å": 4.04, "bonded": "Al to 4 Al and 1 Zr; I to 2 Al"}}, "at_the_top": {"bonds_to_the_slab_Å": {"Al1–Zr(s)": [2.78], "Al1–Al(s)": [2.9, 2.96, 3.04, 3.09], "I9–Al(s)": [2.75]}, "own_bonds_Å": {"Al1–C2": 1.99, "C2–H3": 1.1, "C2–H4": 1.11, "C2–C5": 1.54, "C5–H6": 1.1, "C5–H7": 1.1, "C5–H8": 1.1, "Al1–I9": 2.91}, "bader_charge_e": -0.55, "bader_charges_e": {"Al1": 0.87, "C2": -0.66, "H3": -0.0, "H4": -0.02, "C5": 0.03, "H6": -0.01, "H7": -0.01, "H8": -0.03, "I9": -0.71}, "work_function_eV": {"clean": 4.21, "with_it": 4.3}, "d_band_centre_of_the_bonded_atoms_when_clean_eV": 1.24, "largest_move_of_a_slab_atom_Å": 0.09, "wavenumbers_cm-1": "15 26 34 43 84 108 129 139 178 232 273 569 604 892 928 975 1157 1205 1362 1388 1440 1452 2901 2909 2951 2967 2979", "structure_Å": "Al1 0.00 0.00 1.30; C2 -1.13 -0.07 2.93; H3 -0.61 -0.69 3.68; H4 -2.05 -0.62 2.67; C5 -1.47 1.31 3.51; H6 -0.56 1.86 3.80; H7 -2.10 1.23 4.41; H8 -2.02 1.94 2.79; I9 2.54 0.32 2.67; Zr(s) 0.15 0.01 -1.48; Al(s) 2.64 -0.49 0.05; Al(s) 0.67 -2.52 0.03; Al(s) -2.49 0.56 -0.35; Al(s) -0.43 2.62 -0.28"}}, "notes": ["Another path has a saddle in rev-vdW-DF2, at +0.33 eV from this top."], "run_times": ["a search for a fragment's poses with the learned potential PET-MAD (93 atoms): 772 s on 16 vCPUs (AMD EPYC).", "a search for a step's saddles with the learned potential PET-MAD (93 atoms): 949 s on 16 vCPUs (AMD EPYC).", "rev-vdW-DF2 search for a saddle and its ends in our DFT code, with the learned potential PET-MAD choosing the steps (93 atoms): 962 s on 16 vCPUs (AMD EPYC).", "rev-vdW-DF2 relaxation of a slab in our DFT code (84 atoms): 34 s on 16 vCPUs (Intel Xeon).", "rev-vdW-DF2 single point on a slab in our DFT code, with a search for lower electronic states, 3 runs (84 to 93 atoms): 20 to 410 s each on 16 vCPUs (AMD EPYC, Intel Xeon).", "r²SCAN+rVV10 single point on a slab in our DFT code, with a search for lower electronic states, 2 runs (84 to 93 atoms): 112 to 123 s each on 16 vCPUs (AMD EPYC).", "optB88-vdW single point on a slab in our DFT code, with a search for lower electronic states, 2 runs (84 to 93 atoms): 35 to 71 s each on 16 vCPUs (AMD EPYC).", "RPBE single point on a slab in our DFT code, with a search for lower electronic states, 2 runs (84 to 93 atoms): 30 to 56 s each on 16 vCPUs (AMD EPYC, Intel Xeon).", "searches for saddles and their ends with a learned potential, and not DFT (93 atoms): 18 s on one shared H100.", "rev-vdW-DF2 force constants of an adsorbate by finite differences in our DFT code, 2 runs (93 atoms): 434 to 789 s each on 16 vCPUs (AMD EPYC, Intel Xeon)."]}